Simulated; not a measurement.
{"material": "amorphous SiO₂/largely crystalline HfO₂ with an oxide layer of 50% Rb and 50% Sr, at 10.9×10¹⁴ cations/cm²", "family": "thinner and thicker dipole layers between amorphous silica and largely crystalline hafnia", "design": {"dopant": "Rb", "codopant": "Sr", "share": 50, "cations": 12}, "added_cations_1e14_per_cm2": {"Rb": 5.44, "Sr": 5.44}, "method": "Learned potentials made this structure. NEP89 quenched the two films, and PET-MAD relaxed them, and then, with every mass set to 25 u, melted the middle of the stack at 5000 K, held it at 3200 K for 4.5 ps, cooled it to 1400 K in 9 ps and then to 100 K, and relaxed it. r²SCAN at 500 eV (PAW, Γ point, dipole correction) then relaxed it for up to 12 steps, towards 0.12 eV/Å. Atoms tagged 0 stayed where the potentials put them, and those tagged 2 moved as one body. The undoped stacks' and crystalline oxides' values were calculated beforehand in the DFT code, with the same PAW files. A threshold shift is the vacuum step of a blank, which is the same stack with a layer of HfO₂, less this stack's. The blank's layer has as many cations as this one. What HSE06 adds to the blank is taken from a blank with eight. No cell was tested for whether bonds still join the silica to the hafnia.", "check_against_measurements": "At this dose the method failed its check. With La, Al and Y, mean shifts from the blank were 0.37 V off, where predicting no shift gives 0.29, though the three came out in the measured order. From the stack with no layer, which wasn't the check's zero, they were 0.20 V off. The measured values were interpolated or scaled from other doses, and the other elements and quantities are unchecked at this one. No measured shift was compared for Rb. Measured with Sr alone, in other stacks: the most negative of five caps of unknown dose (Kirsch et al., Applied Physics Letters, 2008), whose shifts were 0.25 to 0.6 V in size (Sivasubramani et al., VLSI Symposium 2007).", "limits": "There is no silicon channel, gate metal or fixed charge, and the layer was put at the interface by hand. The potentials have no explicit long-range electrostatics. PET-MAD's energies favour large dipoles more than r²SCAN's do, so it probably exaggerates differences between layers. The slab's free faces can set its gap. The melt's height is fixed by an assumed volume for each oxide, which the added thickness mostly repeats.", "note": "This is one small glass. Its step scatters from glass to glass by 0.6 to 1.2 V, depending on the layer, so only the mean of many is a prediction. A state's shares are as the DFT code divides it among the atoms, and another division would give other shares.", "zero_of_the_shifts": "The blank only adds HfO₂ to HfO₂, which should shift nothing, yet its vacuum step lies 0.41 ± 0.05 V from that of the stack with no layer, for an unknown cause. So the zero of these shifts is unsure by about that much, and those from the blank were mostly more negative than the measured ones.", "threshold_shift_of_all_cells_V": {"mean": -2.36, "standard_error": 0.113, "cells": 120, "mean_from_the_stack_with_no_layer": -1.944}, "r2SCAN": {"vacuum_step_hafnia_less_silica_eV": -0.514, "slab_gap_eV": 4.122, "highest_filled_state_shares": {"O": 0.95, "Si": 0.0, "Hf": 0.05, "Sr": 0.0, "Rb": 0.0}, "lowest_empty_state_shares": {"O": 0.58, "Si": 0.08, "Hf": 0.1, "Sr": 0.09, "Rb": 0.15}, "threshold_shift_V": -1.531, "largest_force_left_eV_per_angstrom": 0.092, "dopants": {"Rb": {"effective_coordination_number": 5.66, "oxygen_bond_angstrom": 2.912, "share_of_its_oxygens_on_Si": 0.71, "share_of_its_oxygens_on_Hf": 0.29}, "Sr": {"effective_coordination_number": 5.73, "oxygen_bond_angstrom": 2.574, "share_of_its_oxygens_on_Si": 0.43, "share_of_its_oxygens_on_Hf": 0.63}}, "Si_O_Si_bridges": 43, "oxygens_on_one_Si": 10, "O_O_bonds": 0}, "structure_from_the_learned_potentials": {"cell_angstrom": [10.5, 10.5, 31.0], "elements": "O O O O Si O O Si O O O Si O O Si O O Si O O O O O O O O O O Si O Si O Si O O Si O Si O O O O Si O Si O O Si O O Si Si Si O O Si O O O O O Si Si O Si Si O Si Si Si O O O O O O O O O O Hf Hf Hf Hf Hf O Hf O O Hf Hf O O O O O O O O Hf O O O Hf Hf O Hf O O Hf Hf O Hf O O Hf O O O O O O Hf O O Hf Hf Hf O O Hf Hf Hf O Hf O O O O O O O O O O O O Sr O O Sr Rb Rb Rb O Rb Sr Rb Sr O Sr O Rb O Sr", "tags": "010000101011000010001100101101100111011101101010101010001111111000110110212121212221211122121222221122121221111222212111122112112111222211111221111111111111111111111", "positions_angstrom": [[1.927, 1.31, 7.848], [9.905, 8.812, 14.327], [3.949, 4.829, 6.077], [0.362, 1.265, 5.727], [1.901, 1.433, 6.215], [4.692, 8.739, 5.592], [0.542, 2.837, 11.912], [2.369, 4.428, 6.207], [1.535, 0.489, 13.027], [0.579, 6.617, 7.65], [2.633, 7.2, 11.506], [6.058, 5.163, 12.121], [9.398, 4.539, 7.428], [5.057, 4.369, 8.277], [8.849, 8.543, 6.272], [2.846, 0.21, 5.7], [9.758, 3.262, 15.631], [0.757, 1.27, 8.964], [10.086, 7.746, 5.551], [2.122, 8.178, 6.072], [9.844, 0.76, 16.832], [0.544, 6.462, 12.851], [7.41, 8.107, 5.639], [7.438, 3.297, 8.653], [5.262, 2.634, 10.143], [5.612, 6.641, 6.886], [4.699, 7.904, 9.745], [8.953, 8.073, 10.642], [5.364, 5.053, 6.846], [2.068, 4.734, 11.346], [4.651, 2.478, 11.623], [6.166, 9.104, 7.711], [8.04, 3.655, 7.176], [3.08, 2.213, 11.711], [0.048, 5.11, 9.805], [9.334, 8.932, 9.177], [9.86, 1.13, 8.16], [9.042, 1.855, 15.865], [5.175, 3.75, 12.501], [0.752, 2.838, 9.465], [2.357, 2.89, 5.653], [7.404, 9.562, 14.817], [0.858, 3.931, 10.643], [6.804, 4.389, 6.365], [1.586, 1.502, 11.829], [1.598, 4.3, 7.662], [4.176, 9.096, 12.032], [5.981, 8.136, 6.403], [6.597, 9.214, 11.691], [1.528, 5.65, 5.452], [5.293, 10.138, 11.453], [9.491, 1.085, 6.572], [6.089, 3.813, 9.398], [8.904, 10.156, 6.121], [3.611, 9.394, 7.898], [0.962, 7.053, 6.133], [2.913, 5.657, 13.783], [0.342, 9.334, 9.22], [8.24, 10.125, 9.725], [1.262, 0.686, 10.446], [6.568, 4.822, 10.588], [8.791, 9.937, 14.104], [4.17, 7.602, 11.251], [8.875, 8.168, 7.846], [4.966, 9.235, 8.79], [0.256, 5.11, 8.166], [5.098, 6.487, 11.948], [2.023, 5.934, 12.505], [3.306, 9.262, 6.299], [8.104, 9.385, 11.169], [5.34, 1.072, 12.227], [8.444, 2.309, 6.352], [2.501, 6.589, 25.486], [2.171, 10.378, 21.896], [2.497, 1.34, 25.489], [6.454, 4.755, 17.686], [5.999, 9.029, 25.545], [0.936, 0.575, 19.861], [4.246, 1.379, 23.535], [7.793, 7.552, 17.738], [9.5, 5.218, 24.015], [4.249, 2.632, 25.119], [0.75, 7.881, 25.116], [9.527, 7.075, 18.59], [7.748, 7.882, 25.116], [7.169, 0.924, 19.289], [0.808, 6.221, 21.37], [9.408, 0.007, 21.794], [7.748, 1.382, 23.534], [0.749, 2.631, 25.117], [1.499, 1.801, 21.399], [2.5, 9.03, 25.548], [10.202, 9.03, 18.869], [0.751, 4.103, 23.728], [0.745, 1.38, 23.533], [2.5, 3.781, 25.546], [9.498, 6.586, 25.487], [7.746, 6.631, 23.532], [1.778, 7.867, 20.735], [0.394, 9.378, 20.893], [5.997, 6.588, 25.486], [9.499, 3.777, 25.54], [4.391, 6.147, 19.822], [2.502, 10.468, 24.02], [7.56, 0.886, 21.248], [5.999, 1.339, 25.489], [5.999, 5.218, 24.016], [10.396, 6.424, 16.976], [8.713, 3.331, 18.622], [0.942, 0.103, 17.883], [3.487, 2.869, 18.466], [7.749, 9.355, 23.729], [5.999, 10.468, 24.019], [9.5, 9.026, 25.54], [6.0, 3.78, 25.543], [8.91, 3.949, 20.479], [4.247, 6.629, 23.53], [7.522, 1.886, 16.474], [6.471, 7.844, 20.353], [0.292, 5.621, 19.554], [6.102, 5.375, 21.888], [4.249, 4.102, 23.729], [4.249, 7.88, 25.117], [0.002, 2.93, 20.961], [2.908, 2.861, 20.534], [7.75, 2.632, 25.117], [6.737, 2.818, 18.255], [6.144, 6.526, 18.523], [4.249, 9.353, 23.73], [2.514, 5.242, 21.859], [4.414, 4.641, 21.044], [7.724, 6.833, 21.433], [9.501, 10.468, 24.017], [0.753, 9.354, 23.73], [2.5, 5.217, 24.016], [7.749, 4.104, 23.728], [1.954, 1.819, 17.655], [8.084, 5.81, 19.741], [7.503, 2.847, 21.181], [9.598, 7.743, 21.088], [9.445, 5.356, 21.955], [9.499, 1.336, 25.489], [0.748, 6.629, 23.532], [2.818, 4.486, 17.688], [6.018, 10.408, 21.917], [4.96, 2.232, 17.324], [2.133, 9.264, 17.274], [4.306, 8.555, 21.366], [9.052, 1.041, 14.425], [8.841, 10.122, 12.393], [2.659, 6.944, 18.125], [5.594, 7.636, 14.577], [4.833, 4.601, 15.54], [2.059, 8.628, 14.728], [5.203, 3.424, 19.665], [8.306, 2.606, 12.243], [0.359, 3.977, 17.662], [5.269, 0.799, 15.138], [9.4, 6.414, 14.643], [7.129, 5.408, 13.252], [0.716, 8.858, 11.673], [4.902, 7.279, 17.257], [1.783, 2.978, 14.647], [5.13, 10.43, 9.872], [7.776, 9.946, 17.5]]}, "structure_after_r2SCAN": {"cell_angstrom": [10.5, 10.5, 31.0], "elements": "O O O O Si O O Si O O O Si O O Si O O Si O O O O O O O O O O Si O Si O Si O O Si O Si O O O O Si O Si O O Si O O Si Si Si O O Si O O O O O Si Si O Si Si O Si Si Si O O O O O O O O O O Hf Hf Hf Hf Hf O Hf O O Hf Hf O O O O O O O O Hf O O O Hf Hf O Hf O O Hf Hf O Hf O O Hf O O O O O O Hf O O Hf Hf Hf O O Hf Hf Hf O Hf O O O O O O O O O O O O Sr O O Sr Rb Rb Rb O Rb Sr Rb Sr O Sr O Rb O Sr", "tags": "010000101011000010001100101101100111011101101010101010001111111000110110212121212221211122121222221122121221111222212111122112112111222211111221111111111111111111111", "positions_angstrom": [[1.927, 1.31, 7.848], [9.965, 9.002, 14.01], [3.949, 4.829, 6.077], [0.362, 1.265, 5.727], [1.901, 1.433, 6.215], [4.692, 8.739, 5.592], [0.643, 2.895, 11.891], [2.369, 4.428, 6.207], [1.676, 0.512, 12.994], [0.579, 6.617, 7.65], [2.716, 7.238, 11.434], [6.132, 5.202, 12.062], [9.398, 4.539, 7.428], [5.057, 4.369, 8.277], [8.849, 8.543, 6.272], [2.846, 0.21, 5.7], [10.258, 3.764, 15.206], [0.757, 1.27, 8.964], [10.086, 7.746, 5.551], [2.122, 8.178, 6.072], [10.468, 1.362, 16.534], [0.586, 6.485, 12.636], [7.41, 8.107, 5.639], [7.438, 3.297, 8.653], [5.327, 2.635, 10.147], [5.612, 6.641, 6.886], [4.766, 7.902, 9.743], [9.04, 8.254, 10.644], [5.364, 5.053, 6.846], [2.167, 4.772, 11.179], [4.711, 2.51, 11.626], [6.166, 9.104, 7.711], [8.04, 3.655, 7.176], [3.137, 2.278, 11.66], [0.05, 5.114, 9.797], [9.357, 9.019, 9.124], [9.86, 1.13, 8.16], [9.581, 2.337, 15.517], [5.228, 3.814, 12.462], [0.71, 2.848, 9.431], [2.357, 2.89, 5.653], [7.672, 10.181, 14.734], [0.911, 3.941, 10.594], [6.804, 4.389, 6.365], [1.657, 1.544, 11.817], [1.598, 4.3, 7.662], [4.282, 9.104, 12.054], [5.981, 8.136, 6.403], [6.707, 9.335, 11.694], [1.528, 5.65, 5.452], [5.348, 10.187, 11.465], [9.491, 1.085, 6.572], [6.098, 3.823, 9.383], [8.904, 10.156, 6.121], [3.611, 9.394, 7.898], [0.962, 7.053, 6.133], [2.91, 5.661, 13.664], [0.36, 9.465, 9.112], [8.216, 10.191, 9.59], [1.305, 0.731, 10.443], [6.571, 4.889, 10.513], [9.036, 10.313, 13.904], [4.259, 7.632, 11.261], [8.875, 8.168, 7.846], [4.966, 9.235, 8.79], [0.256, 5.11, 8.166], [5.196, 6.546, 11.99], [2.073, 5.952, 12.357], [3.306, 9.262, 6.299], [8.176, 9.588, 11.097], [5.365, 1.111, 12.244], [8.444, 2.309, 6.352], [3.038, 7.127, 25.13], [2.714, 10.885, 21.538], [3.034, 1.878, 25.133], [7.012, 5.315, 17.263], [6.536, 9.567, 25.189], [1.502, 1.101, 19.513], [4.783, 1.917, 23.179], [8.354, 8.068, 17.386], [10.036, 5.756, 23.659], [4.786, 3.17, 24.763], [1.287, 8.419, 24.761], [10.074, 7.575, 18.241], [8.285, 8.42, 24.76], [7.739, 1.486, 18.948], [1.352, 6.754, 21.026], [9.96, 0.542, 21.428], [8.285, 1.92, 23.178], [1.286, 3.169, 24.762], [2.073, 2.32, 21.07], [3.036, 9.568, 25.192], [10.782, 9.532, 18.492], [1.288, 4.641, 23.373], [1.282, 1.918, 23.177], [3.036, 4.318, 25.19], [10.035, 7.124, 25.131], [8.283, 7.169, 23.176], [2.332, 8.381, 20.355], [0.948, 9.904, 20.541], [6.534, 7.126, 25.131], [10.036, 4.315, 25.184], [4.967, 6.698, 19.502], [3.038, 11.006, 23.664], [8.116, 1.439, 20.912], [6.536, 1.877, 25.133], [6.536, 5.756, 23.66], [10.924, 6.867, 16.64], [9.303, 3.913, 18.224], [1.527, 0.619, 17.554], [4.092, 3.374, 18.2], [8.286, 9.892, 23.373], [6.536, 11.006, 23.663], [10.036, 9.564, 25.184], [6.536, 4.318, 25.188], [9.527, 4.496, 20.087], [4.784, 7.167, 23.174], [8.104, 2.422, 16.18], [7.051, 8.386, 19.999], [0.83, 6.112, 19.216], [6.654, 5.933, 21.538], [4.786, 4.64, 23.374], [4.786, 8.418, 24.761], [0.634, 3.481, 20.542], [3.536, 3.338, 20.251], [8.286, 3.17, 24.762], [7.327, 3.372, 17.894], [6.701, 7.059, 18.179], [4.786, 9.89, 23.374], [3.053, 5.772, 21.495], [4.973, 5.181, 20.72], [8.276, 7.355, 21.084], [10.038, 11.006, 23.661], [1.29, 9.892, 23.374], [3.036, 5.755, 23.661], [8.285, 4.642, 23.372], [2.613, 2.284, 17.313], [8.629, 6.342, 19.378], [8.125, 3.405, 20.804], [10.16, 8.267, 20.722], [9.986, 5.886, 21.595], [10.036, 1.874, 25.134], [1.285, 7.167, 23.176], [3.404, 4.994, 17.452], [6.562, 10.965, 21.557], [5.534, 2.718, 17.035], [2.74, 9.787, 16.932], [4.862, 9.076, 21.029], [9.568, 1.369, 14.178], [8.922, 10.49, 12.197], [3.236, 7.446, 17.897], [6.398, 7.914, 14.352], [5.21, 4.935, 15.238], [2.076, 8.524, 14.665], [5.805, 4.016, 19.323], [8.379, 2.811, 12.123], [0.974, 4.457, 17.298], [5.028, 0.416, 15.704], [9.651, 6.267, 14.517], [7.28, 5.402, 13.125], [0.781, 8.923, 11.648], [5.452, 7.904, 16.972], [2.348, 3.064, 14.455], [5.132, 10.43, 9.876], [8.351, 10.486, 17.188]]}, "run_times": ["melt and quench of 2 cells with the learned potential PET-MAD, 64 runs (165 atoms): 2,137 to 5,387 s each on 4 vCPUs (AMD EPYC, Intel Xeon).", "r²SCAN relaxation, 121 runs (165 atoms): 129 to 1,321 s each on 16 vCPUs (AMD EPYC, Intel Xeon).", "HSE06 single point, 4 runs (165 atoms): 450 to 978 s each on 16 vCPUs (AMD EPYC, Intel Xeon)."]}